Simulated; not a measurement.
{"formula": "Ag5Al3", "space_group": "P1", "property": "optical response and colour of a metal", "method": {"name": "r²SCAN", "program": "our DFT code", "known_error": "In our tests on 21 metals, its reflectance near 633 nm missed the measured one by 4 percentage points in the median, but by 19 to 28 in copper, TiN and AuAl₂, and in an earlier test by 38 in VN."}, "notes": ["The spectrum is that of independent particles, without local fields or spin–orbit coupling. The free electrons' damping isn't calculated, but taken as 0.1 eV. The transitions between bands are smeared by 0.1 eV, and their lifetimes, which would smooth peaks and dips, are left out.", "A reflectance is a flat surface's at normal incidence, and the colour is that of its mirror reflection in daylight. They and ε are means over polarisations. The film is free-standing and has that mean ε, and the sunlight is AM1.5G. The sphere is far smaller than the wavelength, and a value for a range is a mean over photon energy.", "r²SCAN puts the filled d bands of Ag too high, so any transitions from them begin too low, in a true metal by some tenths of an eV.", "The lowest plasmon is taken as the first energy at which ε₁ rises through zero with an ε₂ under 2, or under 5 if that zero is sharp. The strongest peak of energy loss can lie far higher. Over 8 eV ε₁ often grazes zero, so the plasmon can be many eV wide, and another zero could have counted. Its energy hasn't been tested against measurement."], "values": {"unscreened_plasma_energy_of_free_electrons_eV": 6.61, "least_unscreened_plasma_energy_over_polarisations_eV": 6.23, "polarisation_of_plasmon_and_onset": "in the direction in which the crystal conducts best", "lowest_plasmon_eV": 9.68, "interband_onset_eV": null, "reflectance_percent": {"450 nm": 70, "550 nm": 71, "633 nm": 72, "650 nm": 72}, "permittivity_at_633_nm": {"ε1": -17, "ε2": 22}, "interband_ε2": {"0.5 eV": 81, "0.75 eV": 44, "1 eV": 35, "1.25 eV": 31, "1.5 eV": 28, "2 eV": 20, "3 eV": 9.1, "5 eV": 3.7}, "plasmonic_quality_−ε1/ε2_at_633_nm": 0.77, "colour_CIELAB": {"L*": 88, "a*": 0, "b*": 1, "C*": 1}, "sunlight_absorbed_by_an_opaque_piece_percent": 25, "daylight_through_a_10_nm_film_percent": 20, "width_of_hyperbolic_range_eV": 0.0, "absorption_of_a_small_sphere_in_water_um2_per_um3": {"400 to 700 nm": 14, "700 to 1350 nm": 3.3}, "mean_interband_ε2_from_800_to_2500_nm": 40}, "structure": {"cell": {"a": 4.85, "b": 4.994, "c": 5.789, "alpha": 107.13, "beta": 89.78, "gamma": 101.09}, "sites": [["Ag", "1a", 0, 0, 0], ["Ag", "1a", 0.0044, 0.9908, 0.4866], ["Ag", "1a", 0.4857, 0.9598, 0.7366], ["Ag", "1a", 0.7211, 0.4849, 0.1147], ["Ag", "1a", 0.7368, 0.4692, 0.6102], ["Al", "1a", 0.2293, 0.4831, 0.8656], ["Al", "1a", 0.2349, 0.4898, 0.367], ["Al", "1a", 0.4962, 0.9822, 0.2385]], "relaxed_in": "r²SCAN", "starting_structure": "a calculated one from the Alexandria database"}, "ground_state": {"method": "r²SCAN", "program": "our DFT code", "energy_above_hull_meV_per_atom": 25, "magnetic_order": "none"}, "repeats": [{"of": "a metal's optical spectrum", "report": ["Where the record gives no value, any figure that this repeat has for it isn't a value either.", "Optical spectrum by independent particles, in VASP with r²SCAN, on the structure that r²SCAN relaxed in our DFT code, without local fields or spin–orbit coupling. It takes from our DFT code what the highest bands add to ε₁. The free electrons' damping isn't calculated, but taken as 0.1 eV. VASP smears the transitions by 0.25 eV, against 0.1 in our DFT code, so more of the lowest ones' absorption can show at 0.5 eV.", "The free electrons' plasma energy is 6.49 eV (7.0 at 40° from a, 6.4 at 4° from c and 6.0 at 34° from b). The plasmon is given for light polarised in the direction in which the crystal conducts best. With the other transitions, the lowest plasmon lies at 9.66 eV, where that polarisation's ε₁ rises through zero and ε₂, with the free electrons' part, is 1.8.", "The transitions between bands give a mean ε₂ of 86 at 0.5 eV, 35 at 1 eV, 21 at 2 eV, 9.9 at 3 eV and 3.7 at 5 eV. For light polarised in the direction in which the crystal conducts best, their ε₂ is already over 1 at 0.3 eV, the lowest energy that is looked at, so no onset is given. A clear window, in which it stays under 1 just above the plasmon, is looked for only where the plasmon lies under 5 eV.", "At 633 nm (1.96 eV) the mean ε is −16 + 22i, so that −ε₁/ε₂ is 0.74, and a flat surface reflects 71%, as a mean over polarisations. With the polarisation, the reflectance runs from 69 to 75%, a contrast of 5 points by the unrounded values.", "It reflects 67% at 450 nm, 71% at 550 nm and 71% at 650 nm. In daylight that is a lightness L* of 87, with a* = −1 (red is positive and green negative) and b* = 2 (yellow is positive and blue negative), for a chroma of 3.", "An opaque piece absorbs 26% of sunlight (AM1.5G), and a free film 10 nm thick, with its ε averaged over directions, would pass 21% of daylight.", "A sphere of it in water, far smaller than the wavelength, has a cross-section for absorption, in μm² for each μm³, of 14 from 400 to 700 nm and 3.5 from 700 to 1350 nm, as means over photon energy. It has no strong, clear peak between 0.5 and 5 eV, but rises to 139 by 5 eV. The sphere's plasmon needs ε₁ near −3.5 and a small ε₂.", "From 800 to 2500 nm the transitions between bands give a mean ε₂ of 41. Within that range their ε₂ is 86 at 0.5 eV, 48 at 0.75 eV, 35 at 1 eV, 31 at 1.25 eV and 28 at 1.5 eV.", "Between 0.3 and 8 eV, ε₁ has opposite signs for two polarisations over no range that is 0.05 eV wide, so it isn't hyperbolic.", "These values are from the mean of the spectra on several k-meshes, whose plasma energies are 6.2, 6.6 and 6.6 eV."]}], "notes_on_the_results": {"notes": ["The free electrons' plasma energy is 6.61 eV (6.9 at 51° from a, 6.6 at 3° from c and 6.2 at 40° from a). The plasmon is given for light polarised in the direction in which the crystal conducts best. With the transitions between bands, the lowest plasmon lies at 9.68 eV, where that polarisation's ε₁ rises through zero and ε₂, with the free electrons' part, is 1.8.", "For light polarised in the direction in which the crystal conducts best, the ε₂ of the transitions between bands is already over 1 at 0.3 eV, the lowest energy that is looked at, so no onset is given. A clear window, in which it stays under 1 just above the plasmon, is looked for only where the plasmon lies under 5 eV.", "At 633 nm, depending on the polarisation, the reflectance runs from 69 to 76%, a contrast of 7 points.", "The absorption of a small sphere of it in water has no strong, clear peak between 0.5 and 5 eV, but rises to 138 μm² per μm³ by 5 eV. The sphere's plasmon needs ε₁ near −3.5 and a small ε₂."]}, "run_times": {"this_property": ["Our DFT code, r²SCAN single point with independent-particle optics (8 atoms, 480 k-points, 240-point k-mesh for the optics, 93 bands, k·p interpolation between the k-points): 57 s on 16 vCPUs (AMD EPYC)."]}}